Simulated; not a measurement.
{"property": "cleavage", "host": "CoSi2", "host_structure": "fluorite-type", "plane": "(3 1 1)", "series": ["The cleavage of fluorite-type CoSi2", "The cleavage of fluorite-type crystals on (3 1 1)"], "definition": "The work of separation is the energy to part the crystal at a cut, per unit area, and so is the sum of the two new faces' energies. The rigid one moves the two sides apart with no atom relaxed, and the traction is its slope with the opening. The cut is the one with the lowest relaxed work that was found in the plane's own cell, and the lowest work also counts any wider cell that was searched. Griffith's toughness is the stress intensity at which a sharp mode-I crack on this plane releases the lowest work, by anisotropic elasticity in plane strain. It is given as a range over the directions of the crack's front. It leaves out lattice trapping and plastic flow, so a ductile metal's real toughness is far higher. The z axis is the plane's normal, so a slab's upper face is (3 1 1).", "method": "r²SCAN in VASP 6.6.1 (a patched build), on 30 atoms that are 16.0 Å thick, in a cell of 3.76 × 6.51 Å at 73°, with about 12.5 Å of vacuum once they're apart. The learned potential PET-MAD ranked 5 cuts of the plane's own cell, and searched the lowest for other forms, in 128 relaxations from shakes and bursts of heat. It searched 2 doubled cells likewise, for reconstructions and stepped cuts, in 818 more. r²SCAN then relaxed the starts that are listed, and every value and structure here is DFT's. No atom was added or removed, and a reconstruction of a longer period would be missed. Proposed forms in which a layer peels off were left out, since in a metastable crystal they begin another phase. So were clean faces on which the search's heat or hard shakes had put an atom on another element's site, or sunk one metal below another, which takes diffusion. The slab's middle, with 8 of its atoms, was held as in the crystal. The rest was relaxed on 32 k-points, and the energy is on 108 k-points, with Methfessel–Paxton smearing of 0.2 eV and, where its faces differ, a dipole correction. A relaxation had that only if the slab has a gap and its two vacuum levels differ by over 1 eV. The closed cell has the same points in the plane, and its cut was opened by lengthening its third vector, with fewer points along that as it opens, which can move the curve's tail by up to 3% of the work. All values are from plane waves to 600 eV and the PAW datasets Co_sv_GW and Si. Stresses were corrected for the basis's Pulay stress. Moments, parallel on each face, were tried on any d elements among the atoms that lose bonds. A magnetic state is given if it's over 4 meV lower, so where moments are just setting in, a traction can be too high by a few per cent of the peak. PBEsol, RPBE and r²SCAN+rVV10 repeated the key energies, and the traction at r²SCAN's peak, as single points on its structures, strained to their own lattices, but for r²SCAN+rVV10, which is on r²SCAN's. The other functionals had the starting moments of r²SCAN's magnetic states, and tried no others. Bader's charges are from critic2. Neighbours are listed out to 2.81 Å, or to 1.22 times the nearest one's distance if that is more, and gaps are those on the k-mesh. There is no spin–orbit coupling, zero-point motion or temperature.", "known_errors": "The main method missed its check against published measurements, most of them taken from abstracts or at second hand: Griffith's toughness was off by 64% (1.3 MPa√m) at the median of 12 measured planes of metallic crystals, and too low in 9, as plastic flow adds to the real one, and the order was right in 60% of the pairs whose measurements differ by over 30%. The plane of lowest toughness was one that is seen to cleave most readily in 36 of 47 crystals. In a sample of planes, a finer k-mesh or a thicker slab moved the work by under 1%, but by 3% where a face reconstructs deeply. Single points in a second code, our DFT code, on the same structures gave most works within 2%, and all within about 4%. With dispersion a slab still attracts its images: twice the vacuum raised such functionals' works by up to 0.013 J/m², which is 3% of a layered crystal's. A harder search of the wider cells was then added wherever a wider form competes, except in metallic elements, but such a plane may have a still lower one. The traction is that of the cut of the lowest rigid work, and on the learned potential another cut's peak is over 10% lower in 4% of planes.", "doubts": ["Some of these results are doubtful; see the notes after them."], "rigid_work_of_separation_J_per_m2": {"r2SCAN": 4.85, "PBEsol": 4.94, "RPBE": 3.9, "r2SCAN+rVV10": 5.36}, "relaxed_work_of_separation_J_per_m2": {"r2SCAN": 4.38, "PBEsol": 4.32, "RPBE": 3.54, "r2SCAN+rVV10": 4.83}, "agreement_on_the_lowest_work": "The methods span 1.29 J/m², or 30% of their mean size.", "peak_traction_GPa": {"r2SCAN": 31.4, "PBEsol": 30.6, "RPBE": 26.2, "r2SCAN+rVV10": 32.3}, "agreement_on_the_traction": "The methods span 6.1 GPa, or 20% of their mean size.", "opening_at_the_peak_r2SCAN_ang": 0.51, "Griffith_toughness_r2SCAN_MPa_sqrt_m": [0.99, 1.02], "stiffness_along_the_normal_r2SCAN_GPa": 300, "cut": {"bonds_broken_in_the_cell": "6 Co–Si of 2.30 Å, 5 Si–Si of 2.66 Å", "outermost_atoms": "1 Co on the upper face and 1 Si on the lower", "gap_between_its_atomic_planes_ang": 0.4, "bonds_broken_per_nm2": 47.0, "rigid_work_per_broken_bond_r2SCAN_eV": 0.64}, "perfect_crystal_r2SCAN": {"space_group": "Fm-3m (225)", "conventional_cell_to_which_the_indices_refer": {"a_ang": 5.313}, "atoms": [{"element": "Si", "neighbours_ang": "4 Co at 2.300, 6 Si at 2.656", "bader_charge_e": 0.61}, {"element": "Co", "neighbours_ang": "8 Si at 2.300", "bader_charge_e": -1.23}]}, "rigid_opening_r2SCAN": {"columns": ["opening_ang", "energy_J_per_m2", "traction_GPa", "largest_moment_muB"], "rows": ["0 | 0.0 | 0.04 | –", "0.15 | 0.146 | 18.1 | –", "0.3 | 0.495 | 27.5 | –", "0.45 | 0.941 | 31.1 | –", "0.51 | 1.129 | 31.4 | –", "0.6 | 1.411 | 31.1 | –", "0.8 | 2.008 | 28.5 | –", "1.05 | 2.664 | 23.9 | –", "1.4 | 3.39 | 18.3 | –", "1.9 | 4.056 | 9.59 | 0.57", "2.6 | 4.503 | 4.17 | 0.81", "3.6 | 4.746 | 1.3 | 0.89", "apart | 4.848 | – | 0.9"]}, "starts_on_the_coarser_mesh_r2SCAN": [{"start": "the rigid cut", "cut": {"bonds_broken_in_the_cell": "6 Co–Si of 2.30 Å, 5 Si–Si of 2.66 Å", "outermost_atoms": "1 Si on both faces", "gap_between_its_atomic_planes_ang": 0.8}, "work_J_per_m2": 4.59}, {"start": "the rigid cut", "work_J_per_m2": 4.63}, {"start": "the potential's lowest", "work_J_per_m2": 4.39}, {"start": "a trial of moments", "work_J_per_m2": 4.38, "ended": "as the one given"}, {"start": "a shake of the best", "work_J_per_m2": 4.38}], "relaxed_slab_r2SCAN": {"work_function_eV": {"upper_face": 5.25, "lower_face": 4.76}, "outermost_atoms_of_the_upper_face": [{"element": "Si", "depth_ang": 0.0, "moved_outwards_ang": 0.03, "moved_sideways_ang": 0.16, "neighbours_ang": "2 Co at 2.278, 1 Co at 2.384, 1 Si at 2.672, 2 Si at 2.741", "bader_charge_e": 0.38}, {"element": "Si", "depth_ang": 0.45, "moved_outwards_ang": 0.38, "moved_sideways_ang": 0.09, "neighbours_ang": "1 Co at 2.437, 1 Co at 2.496, 2 Co at 2.531, 4 Si at 2.745", "bader_charge_e": 0.19}, {"element": "Co", "depth_ang": 1.24, "moved_outwards_ang": 0.0, "moved_sideways_ang": 0.05, "neighbours_ang": "3 Si at 2.277, 1 Si at 2.287, 2 Si at 2.348, 1 Si at 2.437, 2 Co at 2.612", "bader_charge_e": -0.94}, {"element": "Si", "depth_ang": 1.57, "moved_outwards_ang": 0.06, "moved_sideways_ang": 0.05, "neighbours_ang": "1 Co at 2.287, 2 Co at 2.345, 1 Co at 2.366, 2 Si at 2.562, 2 Si at 2.750, 1 Si at 2.783", "bader_charge_e": 0.42}, {"element": "Co", "depth_ang": 2.01, "moved_outwards_ang": -2.38, "moved_sideways_ang": 1.14, "neighbours_ang": "3 Si at 2.363, 1 Si at 2.384, 1 Si at 2.397, 1 Si at 2.425, 2 Si at 2.531, 2 Co at 2.572, 2 Co at 2.612, 1 Co at 2.643", "bader_charge_e": -0.36}], "outermost_atoms_of_the_lower_face": [{"element": "Si", "depth_ang": 0.0, "moved_outwards_ang": -0.19, "moved_sideways_ang": 0.08, "neighbours_ang": "2 Co at 2.227, 3 Si at 2.545", "bader_charge_e": 0.28}, {"element": "Si", "depth_ang": 0.7, "moved_outwards_ang": -0.09, "moved_sideways_ang": 0.06, "neighbours_ang": "1 Co at 2.230, 1 Co at 2.258, 2 Si at 2.542, 1 Si at 2.564, 2 Si at 2.673", "bader_charge_e": 0.24}, {"element": "Co", "depth_ang": 0.99, "moved_outwards_ang": 0.02, "moved_sideways_ang": 0.03, "neighbours_ang": "2 Si at 2.227, 2 Si at 2.255, 3 Si at 2.325", "bader_charge_e": -1.02}, {"element": "Si", "depth_ang": 1.39, "moved_outwards_ang": 0.02, "moved_sideways_ang": 0.02, "neighbours_ang": "1 Co at 2.252, 2 Co at 2.308, 2 Si at 2.656, 2 Si at 2.673, 1 Si at 2.684", "bader_charge_e": 0.44}, {"element": "Si", "depth_ang": 2.24, "moved_outwards_ang": -0.03, "moved_sideways_ang": 0.01, "neighbours_ang": "1 Co at 2.276, 1 Co at 2.291, 2 Co at 2.323, 1 Si at 2.552, 1 Si at 2.623, 2 Si at 2.640, 2 Si at 2.656", "bader_charge_e": 0.61}], "structure": {"cell_ang": [[3.757, 0.0, 0.0], [1.878, 6.23, 0.0], [0.0, 0.0, 28.1]], "atoms_ang": ["Si -1.878 4.046 6.443", "Si -5.634 11.838 7.143", "Co 1.879 -2.861 7.429", "Si 0.001 1.152 7.830", "Si -3.756 9.054 8.683", "Co 3.757 -5.669 9.034", "Si 1.879 -1.721 9.459", "Si -1.878 6.236 10.258", "Co 5.636 -8.489 10.649", "Si 3.757 -4.526 11.055", "Si 0.001 3.402 11.867", "Co 7.514 -11.327 12.257", "Si 5.636 -7.362 12.657", "Si 1.879 0.566 13.458", "Co 9.392 -14.159 13.859", "Si 7.514 -10.194 14.259", "Si 3.757 -2.265 15.060", "Co 11.271 -16.990 15.461", "Si 9.392 -13.026 15.861", "Si 5.636 -5.061 16.685", "Co 13.149 -19.793 17.110", "Si 11.271 -15.877 17.397", "Si 7.514 -7.831 18.215", "Co 15.027 -22.526 18.734", "Si 13.149 -18.553 19.068", "Si 9.392 -10.807 19.927", "Co 16.906 -25.528 20.264", "Si 15.027 -21.604 21.053", "Si 11.271 -13.429 21.501", "Co 18.784 -27.170 19.491"]}}, "notes_on_the_results": {"doubts": ["From either of two starts, a single point for r²SCAN's value kept under half the moments of the state that it repeats, so it may be another magnetic state's.", "From either of two starts, a single point for PBEsol's value kept under half the moments of the state that it repeats, so it may be another magnetic state's.", "From either of two starts, a single point for RPBE's value kept under half the moments of the state that it repeats, so it may be another magnetic state's.", "From either of two starts, a single point for r²SCAN+rVV10's value kept under half the moments of the state that it repeats, so it may be another magnetic state's.", "r²SCAN gave the host's atoms at the faces moments of up to 0.9 μB, though the crystal isn't a magnet. It tends to overstate metals' magnetism."]}, "run_times": ["r²SCAN relaxation of the crystal, in VASP (3 atoms): 308 s on 16 vCPUs (AMD EPYC).", "a search of cuts and their faces on the learned potential PET-MAD (30 atoms): 407 s on 16 vCPUs (AMD EPYC).", "r²SCAN relaxation of a slab, in VASP, 4 runs (30 atoms): 1,384 to 3,779 s each on 32 vCPUs (AMD EPYC).", "r²SCAN relaxation of a slab, from a shake, in VASP (30 atoms): 5,308 s on 32 vCPUs (AMD EPYC).", "r²SCAN single point of a slab, in VASP, 5 runs (30 atoms): 536 to 5,283 s each on 32 vCPUs (AMD EPYC, Intel Xeon).", "r²SCAN single point of the closed cell, in VASP (30 atoms): 1,509 s on 32 vCPUs (AMD EPYC).", "r²SCAN single point of a partly opened cut, in VASP, 11 runs (30 atoms): 1,425 to 4,765 s each on 32 vCPUs (AMD EPYC, Intel Xeon).", "PBEsol relaxation of the crystal, in VASP (3 atoms): 21 s on 16 vCPUs (AMD EPYC).", "PBEsol single point of the closed cell, in VASP (30 atoms): 505 s on 32 vCPUs (AMD EPYC).", "PBEsol single point of a slab, in VASP, 4 runs (30 atoms): 1,081 to 2,814 s each on 32 vCPUs (AMD EPYC, Intel Xeon).", "PBEsol single point of a partly opened cut, in VASP (30 atoms): 959 s on 32 vCPUs (AMD EPYC).", "RPBE relaxation of the crystal, in VASP (3 atoms): 29 s on 16 vCPUs (AMD EPYC).", "RPBE single point of the closed cell, in VASP (30 atoms): 441 s on 32 vCPUs (Intel Xeon).", "RPBE single point of a slab, in VASP, 4 runs (30 atoms): 1,427 to 3,466 s each on 32 vCPUs (AMD EPYC, Intel Xeon).", "RPBE single point of a partly opened cut, in VASP (30 atoms): 1,165 s on 32 vCPUs (AMD EPYC).", "r²SCAN+rVV10 single point of the closed cell, in VASP (30 atoms): 1,239 s on 32 vCPUs (AMD EPYC).", "r²SCAN+rVV10 single point of a slab, in VASP, 3 runs (30 atoms): 2,921 to 5,195 s each on 32 vCPUs (AMD EPYC, Intel Xeon).", "r²SCAN+rVV10 single point of a partly opened cut, in VASP (30 atoms): 1,078 s on 32 vCPUs (AMD EPYC).", "a search of faces in a wider cell on the learned potential PET-MAD, 4 runs (60 atoms): 806 to 1,889 s each on 16 vCPUs (AMD EPYC, Intel Xeon).", "r²SCAN phonons and stiffness of the unstrained crystal, in VASP (24 atoms): 2,444 s on 32 vCPUs (AMD EPYC)."]}